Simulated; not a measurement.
{"formula": "Al2BiAs", "space_group": "I-42d", "property": "dielectric response", "method": {"name": "r²SCAN perturbation theory for the field, and r²SCAN+rVV10 finite displacements for the vibrations, at 0 K", "program": "dft", "known_error": "In our tests against measurements, in r²SCAN, electronic permittivities of main-group and closed-shell compounds were typically 4% too high (65 crystals), and static ones under 20 were 4% off (85, mostly measured at room temperature)."}, "notes": ["In our tests on crystals that have gaps under 1.5 eV and no Pb or Bi, the electronic permittivity was up to 40% off.", "The indices and the reflectance, at normal incidence, hold well below the gap and above the vibrations, and the polarisability is by Clausius and Mossotti's relation. A single permittivity is a mean over directions, and the single index and the reflectance follow from the mean electronic permittivity. The principal indices are listed lowest first, and the birefringence is their spread.", "Tensors have x along a and y in the plane of a and b, and a Born tensor is that of the atom at its site's listed position, with a row for each direction of the field.", "The listed frequencies are harmonic, at Γ and transverse, with each degenerate set given once. Stability away from Γ wasn't calculated.", "The static permittivity is for a cell that keeps its shape, so it leaves out any part from a piezoelectric strain.", "The remaining notes are on the crystal's structure and ground state.", "Without spin–orbit coupling, the gap in r²SCAN+rVV10 of a compound of Pb, Bi or Po can be far wider than the real one, as it is in PbTe and Bi₂Te₃.", "With spin–orbit coupling a gap in r²SCAN+rVV10 is usually too narrow, so it needn't be nearer the real one than the gap without."], "caution": "Some of these results are doubtful; see the notes after them.", "structure": {"cell": {"a": 6.004, "c": 11.914}, "sites": [["Al", "8d", 0.2852, 0.25, 0.125], ["Bi", "4a", 0, 0, 0], ["As", "4b", 0, 0, 0.5]], "relaxed_in": "r²SCAN+rVV10", "starting_structure": "a calculated one from the Alexandria database"}, "values": {"static_permittivity": 13.0, "electronic_permittivity": 11.1, "ionic_permittivity": 1.89, "refractive_index": 3.33, "principal_refractive_indices": [3.325, 3.325, 3.336], "birefringence": 0.011, "reflectance_below_the_gap": 0.289, "electronic_polarisability_Å3_per_formula_unit": 19.8, "static_permittivity_tensor": [[12.9, 0, 0], [0, 12.9, 0], [0, 0, 13.0]], "electronic_permittivity_tensor": [[11.1, 0, 0], [0, 11.1, 0], [0, 0, 11.1]], "born_charges_e": [{"site": "Al", "mean": 2.01, "tensor": [[2.06, 0, 0], [0, 2.03, -0.03], [0, 0.07, 1.96]]}, {"site": "Bi", "mean": -1.39, "tensor": [[-1.49, -0.05, 0], [0.05, -1.49, 0], [0, 0, -1.19]]}, {"site": "As", "mean": -2.64, "tensor": [[-2.59, -0.03, 0], [0.03, -2.59, 0], [0, 0, -2.72]]}], "infrared_active_frequencies_cm-1": [60, 95, 100, 153, 271, 291, 307, 336, 342], "permittivity_that_each_adds": [0.01, 0.08, 0.06, 0.0, 0.08, 0.19, 0.3, 0.8, 0.37], "other_optical_frequencies_cm-1": [80, 180, 303, 306, 308, 360], "highest_polar_longitudinal_frequency_cm-1": 360}, "ground_state": {"method": "r²SCAN+rVV10", "program": "dft", "energy_above_hull_meV_per_atom": 44, "magnetic_order": "none"}, "notes_on_the_results": {"notes": ["The least direct gap is only 1.21 eV in r²SCAN, whose gaps are usually too narrow, and spin–orbit coupling is left out, so the electronic permittivity and the figures that follow from it may be far off.", "Of the 1.89 that the ions add to the mean permittivity, 0.80 comes from the vibration at 336 cm⁻¹ (kinetic energy 74% Al and 25% As), 0.37 from that at 342 cm⁻¹ (74% Al and 26% As) and 0.30 from that at 307 cm⁻¹ (78% Al and 18% As). The lowest vibration that adds 0.1 or more is at 291 cm⁻¹ (92% Al), and adds 0.19. The polar vibrations' mean frequency, weighted by what each adds and taken over inverse squares, is 279 cm⁻¹. That leaves out those under 100 cm⁻¹, which together add only 0.09.", "The lowest optical vibration's kinetic energy is 81% Bi and 13% Al, and the highest one's 100% Al."]}, "run_times": {"this_property": ["r²SCAN+rVV10 finite-difference Γ-point phonons with their ground state (8 atoms, 5×5×5 k-mesh): 42 s on 16 vCPUs (AMD EPYC).", "r²SCAN DFPT permittivity and Born charges with their ground state (8 atoms, 5×5×5 k-mesh, 9×9×9 k-mesh for the density and further k-points of its own for the field's response): 74 s on 16 vCPUs (AMD EPYC).", "Together these used 31 vCPU-minutes."]}}